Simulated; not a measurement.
{"formula": "CrSb", "space_group": "P6_3/mmc", "property": "surface energy and work function", "of": {"face": "(1 0 -1 0)", "termination": "Sb, with 2 Cr at 1.20 Å beneath it as cut"}, "method": {"name": "r²SCAN on a slab", "program": "dft", "known_error": "In our r²SCAN tests on four faces of Fe and Ni, work functions were 0.25 to 1.0 eV too low, and Fe's mean surface energy matched measurement; other magnets' are untested."}, "notes": ["The slab was started in the crystal's magnetic order, and no other was tried at the face.", "The surface stress is rough: in our test on one face of a metal, it went from 0.8 to 1.9 N/m with the mesh and the thickness.", "The moments are sizes, for each element's outermost atoms, however deep those lie. Each is within a sphere whose radius is about 0.4 of its atom's shortest bond, so a change in that bond at the face changes the value by that alone.", "The cut breaks 17.3 Cr–Sb (2.78 Å) bonds per nm², for the two new faces together.", "The slab is bare and stoichiometric. A learned potential (PET-OMat) chose its cut and starting positions, from which r²SCAN relaxed it. A reconstruction may have been missed, and no other thickness was tried.", "The values leave out spin–orbit coupling.", "The remaining notes are on the crystal's structure and ground state.", "r²SCAN can give a metal moments that are too large, or that the real one lacks, and can choose the wrong order.", "r²SCAN's large moments on Cr made several metals' volumes over 5% too large in our tests."], "caution": "The crystal's structure or ground state is in some doubt; see the notes after the results.", "structure": {"cell": {"a": 4.171, "c": 5.541}, "sites": [["Cr", "2a", 0, 0, 0], ["Sb", "2c", "1/3", "2/3", 0.25]], "relaxed_in": "r²SCAN", "starting_structure": "a measured one from the Crystallography Open Database", "slab": {"atoms": 16, "thickness_A": 14.5, "surface_cell": {"a": 4.17, "b": 5.54, "gamma": 90.0}}}, "values": {"surface_energy_J_per_m2": 1.11, "work_function_eV": 4.97, "tensile_surface_stress_averaged_over_directions_N_per_m": -0.2, "outer_atoms_move_out_from_slab_middle_A": {"Sb": -0.09}, "moment_within_spheres_of_topmost_atoms_μB": {"Cr": 3.39}, "their_moment_within_spheres_in_the_crystal_μB": {"Cr": 3.24}}, "ground_state": {"method": "r²SCAN", "program": "dft", "energy_above_hull_meV_per_atom": 0, "magnetic_order": "antiferromagnetic"}, "notes_on_the_results": {"notes": ["The remaining notes are on the crystal's structure and ground state.", "Its volume ends 5% larger than in the measured structure from which it began, which is beyond the usual error."]}, "run_times": {"this_property": ["The learned potential PET-OMat, first guess at the structure, which DFT may not use (4 atoms): 7 s on 4 vCPUs (Intel Xeon).", "The learned potential PET-OMat, screening and relaxations of candidate slabs, 3 runs (at most 96 atoms): from 29 s (1 face) to 70 s (13 faces) on 16 vCPUs (Intel Xeon), summing to 2.1 min.", "r²SCAN relaxation in a fixed cell, 6 runs (spin-polarised, cell with vacuum): from 27 s (12 atoms, 81 k-points, 4 steps) to 2.5 min (32 atoms, 30 k-points, 5 steps) on 16 vCPUs (Intel Xeon), summing to 8.7 min.", "r²SCAN single point, 8 runs (spin-polarised): from 28 s (12 atoms, 169 k-points, cell with vacuum) to 2.8 min (24 atoms, 104 k-points, cell with vacuum) on 16 vCPUs (Intel Xeon), summing to 11 min.", "r²SCAN single point, 3 runs (4 atoms, spin-polarised): from 23 s (2,028 k-points) to 2.2 min (2,340 k-points) on 4 vCPUs (Intel Xeon), summing to 4.5 min.", "Together these used 6.3 vCPU-hours.", "These runs were for 6 cuts of its faces together."]}}